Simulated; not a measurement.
{"formula": "MgZnSeS", "space_group": "P3m1", "property": "point defect", "of": {"defect": "N on S's site"}, "method": {"name": "r²SCAN supercell at one k-point, searched from several starting structures in PBEsol, corrected for its size, and set against HSE06's band edges", "program": "VASP 6.6.1, with our DFT code for the band edges and the permittivity, and pydefect 0.10.1 for the correction", "known_error": "Twenty-four acceptors' levels were 0.26 eV from measured ones on average, and mostly too deep; formation energies were 0.5 eV off for Schottky and Frenkel pairs, nearly all in halides, and a like calculation of neutral oxygen vacancies was 0.8 eV off."}, "notes": ["Charges from +3 to −1 were calculated, in a supercell of 48 atoms whose images lie 10.4 Å apart. There, at one mean-value k-point, away from Γ, VASP relaxed 17 defect structures with PBEsol, and then, with r²SCAN, the best at each charge that the defect held. A relaxation stops, often at its first step in the second functional, once it is predicted to gain under 4 meV more in the first or 8 meV in the second, and that gain is counted. One that runs out of steps may have up to 50 meV left. The size correction (after Kumagai and Oba) uses a static permittivity of 7.8 to 8.2 by axis.", "Only the nearest neighbours are listed, so longer bonds may be left out.", "The remaining notes are on the crystal's structure and ground state.", "The gap in r²SCAN is typically 20 to 30% too narrow, by our tests."], "caution": "Some of these results are doubtful; see the notes after them.", "values": {"stable_charges": null, "transition_levels": null, "formation_energy_with_fermi_level_at_valence_band_top_eV": null, "formation_energy_with_fermi_level_in_mid_gap_eV": null}, "structure": {"cell": {"a": 3.995, "c": 6.586}, "sites": [["Mg", "1a", 0, 0, 0], ["Zn", "1b", "1/3", "2/3", 0.4793], ["Se", "1b", "1/3", "2/3", 0.8512], ["S", "1a", 0, 0, 0.3727]], "relaxed_in": "r²SCAN", "starting_structure": "a calculated one from the Open Quantum Materials Database"}, "ground_state": {"method": "r²SCAN", "program": "our DFT code", "energy_above_hull_meV_per_atom": 86, "magnetic_order": "none"}, "notes_on_the_results": {"notes": ["The band edges are HSE06's, by our DFT code, 2.9 eV apart. Aligned by the mean electrostatic potential, HSE06's valence-band top lies 0.37 eV below r²SCAN's, and its conduction-band bottom 0.18 eV above r²SCAN's, whose gap is 2.32 eV with the supercell's settings. Unless it is said below, a deep level stays put while those edges move, so its depth changes by that edge's shift.", "The defect's levels aren't settled, since at a charge of +3 the whole cell rearranged. Started from the same rearrangement, the perfect supercell gains nothing that matters in PBEsol, so the rearrangement is the defect's own, and reaches too far for this cell.", "The study goes on without counting those runs of the defect, so none of the numbers below is settled. As the Fermi level rises through the gap, the defect's charge goes from +2 to +1, then −1. (+2/+1) lies 0.20 eV above the valence-band top and 2.66 eV below the conduction-band bottom. (+1/−1) lies 0.65 eV above the valence-band top and 2.21 eV below the conduction-band bottom. It takes more than one electron at once (negative U), and there the charge 0 lies 0.11 eV higher with its hole self-trapped (and its self-interaction taken out). A missing state could only deepen the acceptor level.", "At a charge of −1, it has 3 Zn at 1.99 Å and 1 Mg at 2.04 Å, where S had 3 Zn at 2.41 Å and 1 Mg at 2.45 Å. At a charge of +1, it has 1 S at 1.83 Å, 2 Zn at 2.02 to 2.04 Å and 1 Mg at 2.08 Å, where S had 3 Zn at 2.41 Å and 1 Mg at 2.45 Å (of which 1 Zn is now 4.40 Å away), and lies 1.2 Å off the site, and one S atom has moved 1.2 Å towards the defect's site. At a charge of +2, with one unpaired electron and 83% of the atoms' spin on one N and one S, it has 1 S at 1.69 Å, 2 Zn at 2.13 to 2.16 Å and 1 Mg at 2.18 Å, where S had 3 Zn at 2.41 Å and 1 Mg at 2.45 Å (of which 1 Zn is now 4.52 Å away), and lies 1.3 Å off the site, and one S atom has moved 1.3 Å towards the defect's site.", "Formation energy, not settled: 1.96 eV with the Fermi level in mid-gap (1.89 eV at the valence-band top and 0.53 eV at the conduction-band bottom), under the conditions of growth that favour the defect most, with chemical potentials, counted from the elements at 0 K, of −1.03 eV for N and −2.11 eV for S, in equilibrium with N₂ gas at 1000 K and 1 bar, elemental Zn, solid MgS from the Materials Project, solid ZnSe from the Materials Project and solid MgSe from the Materials Project. These energies put the crystal 86 meV per atom above its competing phases of other formulas, so it is taken as level with them, which narrows the chemical potentials' range or fixes them.", "At a charge of 0 the defect can capture an electron from the conduction-band bottom, which frees 2.32 eV. Its luminescence isn't settled, since its levels aren't, so these numbers are only for information. The atoms then move, by 1.9 amu^½ Å in mass-weighted distance, and give 0.45 eV to phonons, so the emission peaks at 1.87 eV. Of that relaxation, 0.15 eV is the correction for the cell's size, mostly for the ions' polarisation beyond it. The motion and its forces are only those within the cell. By the forces that set off that motion, the phonons' mean energy is 38 meV, and so the Huang–Rhys factor is 12. That makes the band 0.31 eV wide at half its height in the cold, and 0.39 eV at 300 K. The two states' parabolas cross 2.0 eV up, which is the classical barrier to capture without light. Any error in HSE06's gap passes into these energies. This capture is at the level (0/−1), 0.54 eV above the valence-band top and 2.32 eV below the conduction-band bottom. That isn't among the levels above, since the state at a charge of 0 misses being stable by 0.11 eV where it comes nearest. In that state the hole traps itself. 52% of its orbital is on one N, with 6% on one Se nearby. The N's 3 bonds to Zn, of 1.99 Å, lengthen by 0.06 Å, and its bond to Mg, of 2.04 Å, lengthens by 0.16 Å.", "At a charge of +3 at least one starting structure didn't settle, or rearranged the whole cell, and is left out. That near the valence-band top, and at so high a charge, (+2/+1) may not lie in the gap at all, given the error of the correction for the cell's size.", "These further numbers aren't settled. A state at a charge of +3 isn't counted, since the whole cell rearranged. If it is counted, then by r²SCAN's own states, at +3, +2, +1, 0 and −1, without the trapped one, (+3/+2) lies 0.11 eV above the valence-band top."]}, "run_times": {"this_property": ["Our DFT code, r²SCAN single point (4 atoms, 144 k-points): 6 s on 4 vCPUs (AMD EPYC).", "Our DFT code, HSE06 single point (4 atoms, 144 k-points): 11 s on 16 vCPUs (AMD EPYC).", "Our DFT code, r²SCAN single point with band energies (4 atoms, 243 k-points, bands at 4 k-points): 6 s on 4 vCPUs (AMD EPYC).", "Our DFT code, r²SCAN DFPT Γ-point phonons, permittivity and Born charges with their ground state (4 atoms, 196 k-points, further k-points of its own for the field's response): 20 s on 4 vCPUs (AMD EPYC).", "pydefect, finite-size charge corrections, 28 runs: 2 to 4 s each on 4 vCPUs, summing to 77 s.", "Its runs, timed or not, include those on the perfect crystal, and any on an element, but not those behind its hull of competing phases."]}}